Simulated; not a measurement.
{"formula": "Zn3Mn9O16", "space_group": "P-4m2", "property": "refractive index and optical absorption", "method": {"name": "r²SCAN+U by independent particles, moved to HSE06's gap, without excitons, local fields, phonons or spin–orbit coupling", "program": "dft", "known_error": "We have no test on magnets, and in our tests on 54 other crystals with direct gaps over 1.2 eV, it missed the refractive index measured below the gap by 3% on average."}, "notes": ["In a magnet one shift for all transitions is crude, and those within an ion's own shell, which colour many such crystals, are missing. Its magnetic order, with its orbitals, has less symmetry than the given structure, and so adds to any difference between polarisations. Domains, or warmth, would average that part out.", "The onsets share the error of HSE06's gap. In our tests on 44 magnetic insulators of 3d metals, HSE06 missed the measured gap, mostly an edge of absorption, by 0.7 eV on average, and was usually too wide.", "The remaining notes are on the crystal's structure and ground state.", "In our tests on oxides, the gap in r²SCAN with a U missed measured ones by 0.5 eV on average, and was about as often too wide as too narrow.", "r²SCAN+U can choose the wrong magnetic order, or give one to a crystal that really has none."], "caution": "Some of these results are doubtful; see the notes after them.", "structure": {"cell": {"a": 5.735, "c": 9.323}, "sites": [["Zn", "1a", 0, 0, 0], ["Zn", "2g", 0, 0.5, 0.2489], ["Mn", "1c", 0.5, 0.5, 0.5], ["Mn", "4j", 0.2489, 0, 0.3721], ["Mn", "4k", 0.2496, 0.5, 0.8763], ["O", "4j", 0.2271, 0, 0.6207], ["O", "4j", 0.2738, 0, 0.1278], ["O", "4k", 0.2222, 0.5, 0.635], ["O", "4k", 0.2742, 0.5, 0.1204]], "relaxed_in": "r²SCAN+U (U = 1.7 eV on Mn)", "starting_structure": "a calculated one from the Materials Project"}, "values": {"refractive_index_at_long_wavelengths": 2.13, "electronic_permittivity": 4.54, "refractive_index_at_589_nm": 2.22, "refractive_index_at_589_nm_by_polarisation": {"across c": 2.32, "along c": 2.02}, "birefringence_at_long_wavelengths": 0.289, "birefringence_at_589_nm": 0.309, "abbe_number": 14, "onset_of_direct_absorption_at_1_per_μm_eV": 2.92, "onset_above_band_gap_eV": 0.15, "onset_of_direct_absorption_at_10_per_μm_eV": 3.53, "direct_absorption_at_589_nm_per_μm": 0, "efficiency_of_an_ideal_solar_cell_0.5_μm_thick_by_direct_absorption_percent": 5.7}, "ground_state": {"method": "r²SCAN+U", "program": "dft", "energy_above_hull_meV_per_atom": 0, "magnetic_order": "ferrimagnetic", "kind_of_order_is_decided_in_this_method": false}, "notes_on_the_results": {"notes": ["Every transition is moved up by 1.39 eV, which makes the least direct gap 2.77 eV, as in HSE06. That is also its band gap.", "The transition across r²SCAN+U's least direct gap, at A, is forbidden or nearly so: its Kane energy 2|p|²/m is under 0.01 eV. The first transition at that point whose mean Kane energy is 1 eV or more lies 2.26 eV higher.", "Some polarisation reaches 1 per μm at 2.83 eV, and at 3.12 eV all of them do, a spread of 0.30 eV. By axis, it is first reached at 3.12 eV across c and 2.83 eV along c.", "Up to 10 eV, the mean ε₂, smoothed by 0.1 eV, has peaks of 1.5 at 3.9 eV, 4.9 at 5.6 eV and 5.2 at 6.8 eV.", "Sunlight (AM1.5G) offers 3.4 mA/cm² above the band gap of 2.77 eV, of which a film 500 nm thick on a mirror, with no reflection at its front, absorbs 2.5. With only the radiative loss of a perfect absorber with that gap, a film's efficiency would be 5.7%.", "The order of its spins splits polarisations that the given structure makes alike, so the spread of the onsets is unsure, and the birefringence may owe something to that order.", "The remaining notes are on the crystal's structure and ground state.", "The magnetic order is undecided, since most of the net moment is that of Mn spins, alone or in chains or layers, on which the other spins' couplings largely cancel, and no order was obtained that differs only in that these alternate.", "In its magnetic order, a distortion strains the crystal by up to 0.4% and shifts atoms by up to 0.01 Å, which is averaged out in the structure that is given."]}, "run_times": {"this_property": ["HSE06 single point with band energies (28 atoms, 30 k-points, bands at 5 k-points, spin-polarised): 86 s on 16 vCPUs (AMD EPYC).", "r²SCAN+U single point with independent-particle optics (28 atoms, 128 k-points, 253 bands, k·p interpolation between the k-points, spin-polarised): 3.8 min on 16 vCPUs (AMD EPYC).", "r²SCAN+U single point with independent-particle optics (28 atoms, 128 k-points, 1 k-point for the optics, 80 empty bands, spin-polarised): 1.9 min on 16 vCPUs (AMD EPYC).", "Together these used 1.9 vCPU-hours."]}}